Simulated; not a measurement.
{"formula": "Ca2RhPtSn4", "space_group": "Amm2", "property": "orbital make-up of the electronic states", "method": {"name": "r²SCAN, with Löwdin's projections of the states", "program": "our DFT code", "known_error": "In our tests on 61 crystals, our DFT code and VASP agreed within 0.05 eV on a centre and 1 point on a share nine times in ten, but another choice of orbitals often changes a share by 10 to 60% of itself, and typically moves a centre by 0.1 eV, or by 0.3 for an early metal's d and 0.7 for a metal's p."}, "notes": ["Our DFT code projects the states on free atoms' orbitals, made orthogonal by Löwdin's method, and our own script averages over energy, so counts and shares are approximate.", "A shell's centre is the mean energy of the middle 80% of its filled states, over all its element's atoms, and its marks are the means around their 10% and 90% points. Its count includes its share of the bonds, so a formally empty shell has one too.", "Energies are from the Fermi level, and states are counted down to −12 eV, or −17 for Sn 5s and Sn 5p. A shell may have gaps between its marks, so its centre is a mean and needn't be a level. Weight in a distant band can pull a mark far out, and the centre too.", "Densities of states are of both spins, and are converged to about 5%, except beside narrow peaks and in dips. Those at the Fermi level are averaged over about 0.1 eV, so beside a steep edge they take in its tail.", "The rest of the states lies in shells that aren't named, such as most elements' outer s, or in no orbital, as between the atoms. Most metals' empty p shells aren't projected on, so their neighbours' counts and shares take in part of that weight.", "The empty d shell of Ca is projected on for the shares, and not for the counts.", "The d shell of Ca is wide enough to take in part of the neighbours' states, so its weight at the Fermi level can be too high.", "These states are calculated without spin–orbit coupling, which would split Pt 5d and Sn 5p."], "structure": {"cell": {"a": 7.573, "b": 4.359, "c": 10.965}, "sites": [["Ca", "2a", 0, 0, 0], ["Ca", "2b", 0.5, 0, 0.1346], ["Rh", "2a", 0, 0, 0.2754], ["Pt", "2b", 0.5, 0, 0.8575], ["Sn", "4c", 0.2006, 0, 0.7097], ["Sn", "4c", 0.2923, 0, 0.4212]], "relaxed_in": "r²SCAN", "starting_structure": "a calculated one from the Open Quantum Materials Database"}, "values": {"filled_shells": {"Rh 4d": {"electrons_per_atom": 8.6, "centre_eV": -2.52, "lower_mark_eV": -4.2, "upper_mark_eV": -1.2}, "Pt 5d": {"electrons_per_atom": 9.1, "centre_eV": -3.78, "lower_mark_eV": -5.3, "upper_mark_eV": -2.2}, "Sn 5s": {"electrons_per_atom": 1.5, "centre_eV": -7.67, "lower_mark_eV": -10.0, "upper_mark_eV": -2.5}, "Sn 5p": {"electrons_per_atom": 2.9, "centre_eV": -3.22, "lower_mark_eV": -6.9, "upper_mark_eV": -0.7}}, "states_at_the_fermi_level_per_eV_per_atom": 0.36, "mean_states_per_eV_per_atom_in_ranges_from_the_fermi_level": {"−1.5 to 0 eV": 0.46, "−0.3 to 0 eV": 0.38, "0 to 0.3 eV": 0.31, "0 to 1.5 eV": 0.35}, "shares_at_the_fermi_level_percent": {"Sn 5p": 42, "Ca 3d": 17, "Rh 4d": 15, "Sn 5s": 12, "Pt 5d": 7, "the rest": 8}, "states_at_the_fermi_level_per_eV_per_atom_of_its_element": {"Ca 3d": 0.24, "Rh 4d": 0.43, "Pt 5d": 0.2, "Sn 5s": 0.083, "Sn 5p": 0.3}}, "ground_state": {"method": "r²SCAN", "program": "our DFT code", "energy_above_hull_meV_per_atom": 0, "magnetic_order": "none"}, "notes_on_the_results": {"notes": ["Within 1.5 eV of the Fermi level the density of states, per eV and atom and averaged over about 0.1 eV, is highest (0.67) at the lower end of that range. Within 1.5 eV of the Fermi level it is lowest (0.30) at +0.30 eV."]}, "run_times": {"this_property": ["Our DFT code, r²SCAN single point with density of states, 2 runs (8 atoms, 405 k-points, 2,304-point k-mesh for the density of states): 46 to 51 s each on 16 vCPUs (AMD EPYC).", "Of these, the runs added for the analysis of the shells (methods run: r²SCAN) used 12 vCPU-minutes.", "Of these, the runs added for the analysis of the Fermi level (methods run: r²SCAN) used 14 vCPU-minutes.", "A calculation may also rest on runs that weren't added for it."]}}